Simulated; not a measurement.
{"formula": "Ca2TaWO6", "space_group": "R3", "property": "relaxed structure and formation energy", "method": {"name": "r²SCAN+U (U = 3 eV on W)", "program": "dft", "known_error": "On oxides and halides with a U in our tests, it missed measured formation enthalpies by 0.03 eV per atom and volumes by 1% on average. Its competing phases and elements may have used any of our builds. Put on one zero, their energies agreed within 0.13 meV per atom in nine of ten, but about one magnetic run in fifty ended in another state."}, "notes": ["The values with spin–orbit coupling rest on a further run, with no atom moved and the spins started along c. All the others leave it out.", "The hull is built from a list of measured and predicted phases of these elements, in the same method. Most of those were relaxed by a learned potential and then loosely by DFT, which in a few left the potential's cell as it was.", "The energies of the metals with a U, and of O₂, F₂ and Cl₂, each have a shift that is fitted to measured formation enthalpies.", "A label such as Ca1 counts that element's sites, in the structure's order.", "The formation energy is relative to fcc Ca, bcc Ta, W's fitted energy and O₂'s fitted energy.", "Its gap is called direct or indirect in the zone of the magnetic cell, which is twice as large as the crystal's primitive cell and folds its bands.", "The formation energy isn't corrected for spin–orbit coupling.", "The gap in r²SCAN+U may be too narrow, but a U on Mo or W can also open a gap in a crystal that is really a metal.", "The magnetic orders were compared without spin–orbit coupling, which is strong on W, and can change which is lowest.", "r²SCAN+U can choose the wrong magnetic order, or give one to a crystal that really has none."], "caution": "Some of these results are doubtful; see the notes after them.", "structure": {"cell": {"a": 5.61, "c": 13.734}, "sites": [["Ca", "3a", 0, 0, 0], ["Ca", "3a", 0, 0, 0.4978], ["Ta", "3a", 0, 0, 0.2313], ["W", "3a", 0, 0, 0.7311], ["O", "9b", 0.0062, 0.4143, 0.9744], ["O", "9b", 0.0861, 0.7305, 0.8102]], "relaxed_in": "r²SCAN+U (U = 3 eV on W)", "before_relaxation": {"source": "a calculated one from the Alexandria database", "space_group": "R3", "cell": {"a": 5.659, "c": 14.127}, "sites": [["Ca", "3a", 0, 0, 0], ["Ca", "3a", 0, 0, 0.4984], ["Ta", "3a", 0, 0, 0.2257], ["W", "3a", 0, 0, 0.7255], ["O", "9b", 0.006, 0.4107, 0.9666], ["O", "9b", 0.0837, 0.7245, 0.8045]]}}, "values": {"formation_energy_eV_per_atom": -2.981, "energy_above_hull_meV_per_atom": 92, "band_gap_eV": 2.33, "gap_is_direct": false, "least_direct_gap_eV": 2.45, "density_g_per_cm3": 7.2, "volume_Å3_per_atom": 12.48, "magnetic_order": "antiferromagnetic", "kind_of_order_is_decided_in_this_method": true, "net_moment_μB_per_formula_unit": 0.0, "band_gap_with_spin_orbit_eV": 2.27, "dimensions_of_bonding": 3, "is_polar": true, "nearest_neighbours_Å": {"Ta–O": 1.97, "W–O": 2.1, "Ca–O": 2.31}, "neighbours": {"Ca1": "9 O (3 at 2.33, 3 at 2.54 and 3 at 3.17 Å) and 1 Ta at 3.18 Å [3 more O at 3.32 Å]", "Ca2": "9 O (3 at 2.31, 3 at 2.62 and 3 at 3.10 Å) [3 more O at 3.33 Å]", "Ta": "6 O (3 at 1.97 and 3 at 2.00 Å) [TaO₆ octahedron, angles 87 to 94°]", "W": "6 O (3 at 2.10 and 3 at 2.12 Å) [WO₆ octahedron, angles 87 to 96°]", "O1": "1 Ta at 1.97 Å, 1 W at 2.12 Å and 3 Ca (1 at 2.33, 1 at 2.62 and 1 at 3.10 Å)", "O2": "1 Ta at 2.00 Å, 1 W at 2.10 Å and 3 Ca (1 at 2.31, 1 at 2.54 and 1 at 3.17 Å)"}, "shortest_distances_of_other_pairs_Å": {"Ca–W": 3.2, "Ca–Ca": 3.95, "Ta–W": 3.96}, "lowest_mixture_of_other_formulas": [{"formula": "Ca4Ta2O9", "space_group": "P2_1/c", "share_of_atoms": 0.375, "formation_energy_eV_per_atom": -3.431, "structure_is_from": "the Materials Project"}, {"formula": "CaWO4", "space_group": "I4_1/a", "share_of_atoms": 0.3, "formation_energy_eV_per_atom": -2.815, "structure_is_from": "the Materials Project"}, {"formula": "Ca2Ta2O7", "space_group": "P2_1", "share_of_atoms": 0.275, "formation_energy_eV_per_atom": -3.422, "structure_is_by_analogy": true}, {"formula": "W", "share_of_atoms": 0.05}], "energy_above_that_mixture_meV_per_atom": 92}, "notes_on_the_results": {"notes": ["DFT reaches this structure both by itself and after a learned potential has taken the relaxation's first steps. No distortion of lower symmetry was looked for, except any that an order of spins or orbitals brings, so the crystal may be unstable against one.", "Through its 9 O, each Ca shares faces with 1 Ta and 1 W, edges with 6 Ca, 3 Ta and 3 W, and corners with 6 Ca. Through its 6 O, Ta shares faces with 2 Ca, edges with 6 Ca, and corners with 6 W. Through its 6 O, W shares faces with 2 Ca, edges with 6 Ca, and corners with 6 Ta.", "Another structure of this formula, one from the Materials Project in space group P2_1/c, lies 26 meV per atom below the crystal. That structure has a formation energy of −3.007 eV per atom and 12.3 Å³ per atom, and is listed with 20 atoms in its primitive cell. On its own mesh of k-points, that structure's gap is 2.1 eV in r²SCAN+U (a full calculation may find another magnetic order, and a gap that differs by about 1 eV).", "The lowest calculated mixture of competing phases rests on the fitted energy of W, with which that metal's compounds are usually off by 0.1 eV for each of its atoms, and seldom by over 0.3. Alloys and other metal-rich compounds of W are left out in r²SCAN+U, and one of them might lower the mixture.", "Occupations of the d shells' natural orbitals, out of 1 for each spin, with U = 3 eV on W: W, majority 0.97 × 2, 0.96, 0.28 × 2 and minority 0.25 × 2, 0.12 × 3."]}, "run_times": {"relaxation_and_ground_state": ["The learned potential PET-MAD, first guess at the structure, which DFT may not use (10 atoms): 17 s on 4 vCPUs (AMD EPYC).", "r²SCAN+U single point, 5 runs (spin-polarised): from 7 s (10 atoms, 4×4×4 k-mesh, light settings) to 19 s (20 atoms, 32 k-points, light settings) on 4 vCPUs, summing to 61 s.", "r²SCAN+U single point, 4 runs (spin-polarised): from 9 s (20 atoms, 32 k-points, light settings) to 17 s (20 atoms, 196 k-points) on 16 vCPUs (AMD EPYC), summing to 44 s.", "r²SCAN+U relaxation, 2 runs (spin-polarised): 8 s (20 atoms, 32 k-points, 5 steps) and 25 s (10 atoms, 162 k-points, 9 steps) on 16 vCPUs (AMD EPYC).", "r²SCAN+U relaxation (10 atoms, 4×4×4 k-mesh, spin-polarised, 6 steps): 28 s on 4 vCPUs (Intel Xeon).", "r²SCAN+U single point (10 atoms, 4×4×4 k-mesh, light settings): 5 s on 4 vCPUs (AMD EPYC).", "r²SCAN+U single point with band energies, 2 runs (20 atoms, 196 k-points, spin-polarised): 27 s (bands at 63 k-points) and 32 s (bands at 42 k-points) on 16 vCPUs.", "r²SCAN+U single point with band energies (20 atoms, 32 k-points, bands at 9 k-points, spin-polarised): 23 s on 4 vCPUs (Intel Xeon).", "r²SCAN+U+SOC single point with band energies (20 atoms, 32 k-points, bands at 9 k-points): 18 s on 16 vCPUs (AMD EPYC).", "Together these used 50 vCPU-minutes."]}}